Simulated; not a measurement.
{"formula": "AgNiPdF6", "space_group": "P4_2nm", "property": "Bader charges", "method": {"name": "r²SCAN+U (U = 2.4 eV on Ni), with Bader's analysis of the density", "program": "our DFT code", "known_error": "In our tests on over 100 crystals, our DFT code's and VASP's mean charges of an element differed by 0.01 e in the median, and by about 0.3 e at most, in perchlorates, where our DFT code's match a calculation with all the electrons."}, "notes": ["A Bader charge is not an oxidation state: in a salt it's usually smaller, and in an alloy it also counts how the atoms share the space.", "Our own script averages the atoms' charges, and gives any maximum of the density on a bond between two like atoms of a non-metal or metalloid to those atoms.", "Electrons between the atoms, as in an electride, count as an atom's unless the density has a maximum there.", "The remaining notes are on the crystal's structure and ground state.", "r²SCAN+U can choose the wrong magnetic order, or give one to a crystal that really has none."], "caution": "The crystal's structure or ground state is in some doubt; see the notes after the results.", "values": {"mean_charges_e": {"Ag": 1.18, "Ni": 1.52, "Pd": 1.42, "F": -0.69}, "mean_basin_volumes_Å3": {"Ag": 15.8, "Ni": 9.1, "Pd": 14.2, "F": 13.2}}, "structure": {"cell": {"a": 4.843, "c": 10.087}, "sites": [["Ag", "2a", 0, 0, 0], ["Ni", "2a", 0, 0, 0.335], ["Pd", "2a", 0, 0, 0.6712], ["F", "4c", 0.1863, 0.1863, 0.4976], ["F", "4c", 0.1957, 0.1957, 0.186], ["F", "4c", 0.2127, 0.2127, 0.8257]], "relaxed_in": "r²SCAN+U (U = 2.4 eV on Ni)", "starting_structure": "a calculated one from the Alexandria database"}, "ground_state": {"method": "r²SCAN+U", "program": "our DFT code", "energy_above_hull_meV_per_atom": 72, "magnetic_order": "ferrimagnetic", "kind_of_order_is_decided_in_this_method": false}, "notes_on_the_results": {"notes": ["The remaining notes are on the crystal's structure and ground state.", "The magnetic order is undecided, since the lowest states are too close to rank with confidence.", "The crystal comes out as a metal with its U, which suits insulators: a U favours moments, and an order of charges or orbitals that would open a gap can be missed."]}, "run_times": {"this_property": ["Our DFT code, r²SCAN+U single point with Bader charges (18 atoms, 384 k-points, spin-polarised): 59 s on 16 vCPUs (AMD EPYC)."]}}